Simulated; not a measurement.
{"formula": "Mg5In4Sn", "space_group": "P4/mmm", "property": "Mössbauer parameters", "of": {"nucleus": "119Sn"}, "method": {"name": "r²SCAN", "program": "dft", "known_error": "In our tests its isomer shifts missed 27 measured ones by 0.12 mm/s on average, and its splittings were typically a quarter off, and too large for tin(II)."}, "notes": ["The parameters are for atoms at rest. Velocities are for the γ ray of 23.87 keV. The splitting has the sign of eQVzz, for the excited level's tabulated quadrupole moment Q of −132 mb (Stone, IAEA, INDC(NDS)-0833, 2021).", "The isomer shift is against CaSnO₃ or SnO₂, from the density at the nucleus by a straight line that is fitted to the measured shifts of 27 sites. How well it ranks similar crystals hasn't been tested.", "Spin–orbit coupling is left out, which can move the gradients at and beside In and Sn. In our tests it moved some heavy elements' by next to nothing, and Bi's in Bi₂Se₃ by over half."], "values": {"sites": {"Sn": {"isomer_shift_mm_per_s": 2.43, "quadrupole_splitting_mm_per_s": 0.82, "Vzz_1e21_V_per_m2": -9.86, "asymmetry": 0, "Vzz_axis": "along c"}}}, "structure": {"cell": {"a": 3.235, "c": 21.814}, "sites": [["Mg", "1a", 0, 0, 0], ["Mg", "2g", 0, 0, 0.1998], ["Mg", "2g", 0, 0, 0.3987], ["In", "2h", 0.5, 0.5, 0.0999], ["In", "2h", 0.5, 0.5, 0.2995], ["Sn", "1d", 0.5, 0.5, 0.5]], "relaxed_in": "r²SCAN", "starting_structure": "a calculated one from the Alexandria database"}, "ground_state": {"method": "r²SCAN", "program": "dft", "energy_above_hull_meV_per_atom": 38, "magnetic_order": "none"}, "notes_on_the_results": {"notes": ["At Sn, a coarser mesh of k-points changes the quadrupole splitting by 0.11 mm/s.", "By Löwdin's projections, Sn's valence shell holds 1.72 s and 3.30 p electrons, of which the p orbital along the axis of Vzz holds 1.33 electrons, and the two across it 0.98 each on average. These counts move charge from anions to cations, so they compare only between sites with like neighbours, and to about 0.03 electron. In our tests such counts followed large changes of a gradient, but not always those of about 10%. In a few test crystals an s electron was worth about +3.6 mm/s of shift, and a p electron −0.4."]}, "run_times": {"this_property": ["r²SCAN single point with electric field gradients (10 atoms, 1,764 k-points): 14 s on 16 vCPUs (AMD EPYC).", "r²SCAN single point with electric field gradients (10 atoms, 784 k-points): 29 s on 4 vCPUs (AMD EPYC).", "r²SCAN single point (10 atoms, 484 k-points): 23 s on 4 vCPUs (AMD EPYC).", "Together these used 7.2 vCPU-minutes."]}}